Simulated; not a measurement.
{"formula": "Ni5GaAl2", "space_group": "Cmmm", "property": "plasma frequency and Fermi velocity", "method": {"name": "r²SCAN", "program": "The DFT code and BoltzTraP2 26.3.1", "known_error": "In our tests on 28 metals, its plasma frequencies missed the measured ones by 13% in the median and were mostly too high, most of all in the magnets Fe and FeSn, at 1.7 and 2.6 times the measured."}, "notes": ["BoltzTraP2 interpolated the bands from 960 irreducible k-points. The sums over the Fermi surface are at 300 K, without spin–orbit coupling. The plasma frequency is Drude's, unscreened. All electrons are taken to have one mean free path λ, which isn't calculated. Correlations that make electrons heavier are left out."], "values": {"plasma_frequency_eV": 3.99, "rms_fermi_velocity_1e5_m_per_s": 3.8, "resistivity_times_mean_free_path_1e-16_ohm_m2": 13.0, "lowest_plasma_frequency_eV": 3.63, "highest_plasma_frequency_eV": 4.41, "resistivity_times_mean_free_path_along_best_axis_1e-16_ohm_m2": 10.9, "resistivity_times_mean_free_path_along_worst_axis_1e-16_ohm_m2": 16.9}, "structure": {"cell": {"a": 6.645, "b": 7.404, "c": 3.698}, "sites": [["Ni", "2a", 0, 0, 0], ["Ni", "4e", 0.25, 0.25, 0], ["Ni", "4h", 0.2738, 0, 0.5], ["Ga", "2b", 0.5, 0, 0], ["Al", "4j", 0, 0.2203, 0.5]], "relaxed_in": "r²SCAN", "starting_structure": "a calculated one from the Open Quantum Materials Database"}, "ground_state": {"method": "r²SCAN", "program": "dft", "energy_above_hull_meV_per_atom": 0, "magnetic_order": "none"}, "notes_on_the_results": {"notes": ["The plasma frequency is 4.41 eV along a, 3.89 along c and 3.63 along b, with a root mean square of 3.99. On their own k-mesh, these sums have 0.48 states per eV and atom at the Fermi level.", "The resistivity times λ is 10.9 × 10⁻¹⁶ Ω m² along a, 12.6 along c and 16.9 along b, with a harmonic mean of 13.0."]}, "run_times": {"this_property": ["r²SCAN single point with band energies (8 atoms, 512 k-points, bands at 144 k-points): 23 s on 4 vCPUs (AMD EPYC).", "r²SCAN single point with band energies, 4 runs (8 atoms, 512 k-points): from 10 s (bands at 320 k-points) to 19 s (bands at 960 k-points) on 16 vCPUs (AMD EPYC), summing to 51 s.", "BoltzTraP2, band interpolation and Boltzmann transport, 3 runs (8 atoms, 6 bands): from 8 s (144 irreducible k-points) to 12 s (960 irreducible k-points) on 4 vCPUs (AMD EPYC), summing to 28 s.", "Together these used 17 vCPU-minutes."]}}